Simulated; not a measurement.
{"formula": "Si(CN2)2", "space_group": "Pn-3m", "property": "surface energy and band edges", "of": {"face": "(1 0 0)", "termination": "half a plane of Si, with 2 N at 0.97 Å beneath it as cut"}, "method": {"name": "r²SCAN on a slab, with HSE06 for the band edges that are marked so", "program": "dft", "known_error": "In our tests on ten faces, ionisation energies were on average 0.4 eV off in HSE06 and 0.8 in r²SCAN, and up to 1.1 and 1.7 too low (MgO), and seven faces' affinities 0.3 and 0.4 eV off on average, and up to 0.9 and 1.2; the surface energy is untested."}, "notes": ["The band edges given are the crystal's own.", "Broken Si–N bonds may be left dangling, and a face that rebonds can have a far lower energy and other band edges.", "The surface stress is rough: in our test on one face of a metal, it went from 0.8 to 1.9 N/m with the mesh and the thickness.", "The cut leaves half of one plane on each side, and a face that ends in a whole plane can have very different values.", "The cut breaks 4.5 Si–N (1.68 Å) bonds per nm², for the two new faces together.", "The slab is bare and stoichiometric. A learned potential (PET-OMat) chose its cut and starting positions, from which r²SCAN relaxed it, with its middle held. A reconstruction may have been missed.", "The remaining notes are on the crystal's structure and ground state.", "The gap in r²SCAN is typically 20 to 30% too narrow, by our tests."], "caution": "Some of these results are doubtful; see the notes after them.", "values": {"surface_energy_J_per_m2": 1.56, "ionisation_energy_eV": 7.71, "electron_affinity_eV": 2.89, "ionisation_energy_hse06_eV": 8.29, "electron_affinity_hse06_eV": 2.72, "work_function_eV": 7.18, "gap_at_face_eV": 0.0, "tensile_surface_stress_averaged_over_directions_N_per_m": -0.1, "outer_atoms_move_out_from_slab_middle_A": {"Si": 0.02}}, "structure": {"origin_choice": 2, "cell": {"a": 6.641}, "sites": [["Si", "2a", 0.25, 0.25, 0.25], ["C", "4b", 0, 0, 0], ["N", "8e", 0.1043, 0.1043, 0.1043]], "relaxed_in": "r²SCAN", "starting_structure": "a calculated one from the Materials Project", "slab": {"atoms": 84, "thickness_A": 19.9, "surface_cell": {"a": 9.39, "b": 9.39, "gamma": 90.0}}}, "ground_state": {"method": "r²SCAN", "program": "dft", "energy_above_hull_meV_per_atom": 222, "magnetic_order": "none"}, "notes_on_the_results": {"notes": ["Relaxing moves N atoms by up to 1.0 Å, so the values are of a face that has rearranged, and may no longer end as it was cut.", "The face has states of its own at the Fermi level. Moments or a larger reconstruction could open a gap and lower the energy.", "HSE06 was run on a mesh that is coarse for a slab with no gap, so its band edges are less sure.", "Another cut of this face, which the learned potential puts about as low or lower, wasn't calculated to the end or failed a check."]}, "run_times": {"this_property": ["The learned potential PET-OMat, first guess at the structure, which DFT may not use (14 atoms): 10 s on 4 vCPUs (Intel Xeon).", "The learned potential PET-OMat, screening and relaxations of candidate slabs, 4 runs (at most 128 atoms): from 7.0 min (1 face) to 17 min (7 faces) on 16 vCPUs, summing to 41 min.", "r²SCAN relaxation in a fixed cell, 4 runs (cell with vacuum): from 2.9 min (42 atoms, 4 k-points, 18 steps) to 26 min (84 atoms, 16 k-points, 18 steps) on 16 vCPUs (AMD EPYC), summing to 41 min.", "r²SCAN single point, 8 runs: from 4 s (14 atoms, 4×4×4 k-mesh) to 51 s (14 atoms, 792 k-points) on 4 vCPUs (AMD EPYC), summing to 2.8 min.", "r²SCAN single point, 10 runs: from 16 s (28 atoms, 360 k-points) to 14 min (84 atoms, 36 k-points, cell with vacuum) on 16 vCPUs (AMD EPYC), summing to 34 min.", "r²SCAN single point with band energies (84 atoms, 36 k-points, bands at 8 k-points, cell with vacuum): 5.8 min on 16 vCPUs (AMD EPYC).", "r²SCAN single point with band energies, 2 runs (14 atoms, bands at 1 k-point): 4 s (3×3×3 k-mesh) and 4 s (32 k-points) on 4 vCPUs (AMD EPYC).", "HSE06 single point with band energies (14 atoms, 3×3×3 k-mesh, bands at 4 k-points): 28 s on 16 vCPUs (AMD EPYC).", "HSE06 single point (56 atoms, 9 k-points, cell with vacuum): 35 min on 16 vCPUs (AMD EPYC).", "Together these used 42 vCPU-hours.", "These runs were for 5 cuts of its faces together."]}}